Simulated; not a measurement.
{"formula": "Ag4Cl6F", "space_group": "C2", "property": "plasma frequency and Fermi velocity", "method": {"name": "r²SCAN+rVV10", "program": "The DFT code and BoltzTraP2 26.3.1", "known_error": "In our tests on 28 metals, its plasma frequencies missed the measured ones by 13% in the median and were mostly too high, most of all in the magnets Fe and FeSn, at 1.7 and 2.6 times the measured."}, "notes": ["BoltzTraP2 interpolated the bands from 639 irreducible k-points. The sums over the Fermi surface are at 300 K, without spin–orbit coupling. The plasma frequency is Drude's, unscreened. All electrons are taken to have one mean free path λ, which isn't calculated. Correlations that make electrons heavier are left out."], "caution": "The crystal's structure or ground state is in some doubt; see the notes after the results.", "structure": {"cell": {"a": 11.261, "b": 7.597, "c": 8.087, "beta": 132.21}, "sites": [["Ag", "2a", 0, 0, 0], ["Ag", "2b", 0, 0.583, 0.5], ["Ag", "4c", 0.223, 0.5485, 0.207], ["Cl", "2a", 0, 0.3106, 0], ["Cl", "2b", 0, 0.9504, 0.5], ["Cl", "4c", 0.2144, 0.5704, 0.4982], ["Cl", "4c", 0.2389, 0.5052, 0.9184], ["F", "2a", 0, 0.7228, 0]], "relaxed_in": "r²SCAN+rVV10", "starting_structure": "a calculated one from the Alexandria database"}, "values": {"plasma_frequency_eV": 1.95, "rms_fermi_velocity_1e5_m_per_s": 2.57, "resistivity_times_mean_free_path_1e-16_ohm_m2": 35.9, "lowest_plasma_frequency_eV": 1.19, "highest_plasma_frequency_eV": 2.87, "resistivity_times_mean_free_path_along_best_axis_1e-16_ohm_m2": 18.3, "resistivity_times_mean_free_path_along_worst_axis_1e-16_ohm_m2": 74.5}, "ground_state": {"method": "r²SCAN+rVV10", "program": "dft", "energy_above_hull_meV_per_atom": 56, "magnetic_order": "none"}, "notes_on_the_results": {"notes": ["The plasma frequency is 2.87 eV at 13° from c, 1.32 at 13° from the normal to the bc plane and 1.19 along b, with a root mean square of 1.95. On their own k-mesh, these sums have 0.51 states per eV and atom at the Fermi level.", "The resistivity times λ is 18.3 × 10⁻¹⁶ Ω m² at 11° from c, 64.3 at 11° from the normal to the bc plane and 74.5 along b, with a harmonic mean of 35.9.", "The remaining notes are on the crystal's structure and ground state.", "By the formula's charges, there are holes on its Ag or its anions, which r²SCAN+rVV10 may spread too far. So the real crystal may have moments or a gap, as most other salts with such holes do in our calculations."]}, "run_times": {"this_property": ["r²SCAN+rVV10 single point with band energies, 5 runs (11 atoms, 180 k-points): from 20 s (bands at 216 k-points) to 37 s (bands at 639 k-points) on 16 vCPUs, summing to 2.4 min.", "BoltzTraP2, band interpolation and Boltzmann transport, 3 runs (11 atoms, 3 bands): from 2 s (88 irreducible k-points) to 3 s (639 irreducible k-points) on 4 vCPUs (Intel Xeon), summing to 7 s.", "Together these used 39 vCPU-minutes."]}}